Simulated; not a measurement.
{"formula": "K2AgPSe4", "space_group": "Fddd", "property": "band gap", "method": {"name": "HSE06, without phonons or spin–orbit coupling, but for the values that name the coupling", "program": "dft", "known_error": "In our tests on 80 compounds of Cu or Ag, HSE06 missed the measured gap by 0.35 eV on average, and was usually too narrow."}, "notes": ["HSE06's band edges were sought on its k-mesh, at points where the ground state's bands lie at or near their edges, and where its own levels pointed to a narrower gap. So a place that symmetry doesn't fix is usually taken from those bands, and is only rough.", "Coordinates of k are in the reciprocal axes of the conventional cell."], "values": {"band_gap_eV": 2.29, "gap_type": "indirect", "valence_top_at": "near k = (0.48, 0, 0)", "conduction_bottom_at": "Γ", "least_direct_gap_eV": 2.63, "least_direct_gap_at": "near k = (0.56, 0, 0)", "band_gap_with_spin_orbit_eV": 2.29}, "structure": {"origin_choice": 2, "cell": {"a": 6.545, "b": 12.809, "c": 21.884}, "sites": [["K", "16g", 0.125, 0.125, 0.4397], ["Ag", "8a", 0.125, 0.125, 0.125], ["P", "8b", 0.125, 0.125, 0.625], ["Se", "32h", 0.0708, 0.275, 0.934]], "relaxed_in": "r²SCAN+rVV10", "starting_structure": "a calculated one, made by putting other elements into a structure from the Materials Project or the Crystallography Open Database and relaxing it with the learned potential PET-OMat"}, "ground_state": {"method": "r²SCAN+rVV10", "program": "dft", "energy_above_hull_meV_per_atom": 22, "band_gap_eV": 1.61, "magnetic_order": "none"}, "notes_on_the_results": {"notes": ["Spin–orbit coupling doesn't change the gap in r²SCAN on this structure, and so is taken not to change HSE06's."]}, "run_times": {"this_property": ["HSE06 single point with band energies (16 atoms, 24 k-points, bands at 5 k-points): 43 s on 16 vCPUs (Intel Xeon).", "r²SCAN single point, 2 runs (16 atoms): 12 s (24 k-points) and 34 s (96 k-points) on 4 vCPUs (Intel Xeon).", "r²SCAN single point with band energies, 4 runs (16 atoms, 24 k-points): from 13 s to 20 s (both of those: bands at 47 k-points) on 16 vCPUs (Intel Xeon), summing to 68 s.", "r²SCAN+SOC single point with band energies (16 atoms, 24 k-points, with a search for the band edges over many further k-points): 30 s on 16 vCPUs (Intel Xeon).", "Together these used 41 vCPU-minutes.", "Of these, the runs added for a study of the band edges with spin–orbit coupling (methods run: r²SCAN, r²SCAN+SOC) used 29 vCPU-minutes.", "A calculation may also rest on runs that weren't added for it."]}}